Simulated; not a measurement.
{"formula": "RbLaMo2O8", "space_group": "P4/nnc", "property": "band gap", "method": {"name": "HSE06, without phonons or spin–orbit coupling, but for the values that name the coupling", "program": "our DFT code"}, "structure": {"origin_choice": 2, "cell": {"a": 6.376, "c": 9.695}, "sites": [["Rb", "2a", 0.25, 0.25, 0.25], ["La", "2b", 0.25, 0.25, 0.75], ["Mo", "4d", 0.25, 0.75, 0], ["O", "16k", 0.0597, 0.6346, 0.1091]], "relaxed_in": "r²SCAN", "starting_structure": "a calculated one from the Materials Project"}, "values": {"band_gap_eV": 5.31, "gap_type": "direct", "valence_top_at": "Γ", "conduction_bottom_at": "Γ", "least_direct_gap_eV": 5.31, "band_gap_with_spin_orbit_eV": 5.31}, "ground_state": {"method": "r²SCAN", "program": "our DFT code", "energy_above_hull_meV_per_atom": 0, "band_gap_eV": 4.25, "magnetic_order": "none"}, "notes_on_the_results": {"notes": ["The valence bands are as high at A, to within 0.01 eV.", "Spin–orbit coupling doesn't change the gap in r²SCAN on this structure, and so is taken not to change HSE06's.", "The remaining notes are on the crystal's structure and ground state.", "An estimate puts this formula's other structure higher. It rests on a stored DFT result in VASP's r²SCAN, shifted by a fit to the scale of our DFT code's r²SCAN. Only the shift depends on a structure that a learned potential relaxed."], "on_the_method": {"known_error": "In our tests on 35 oxides of early transition metals to which it gave over 4 eV, HSE06's gap was always wider than the measured one, mostly an edge of absorption, by 1.0 eV on average."}}, "run_times": {"this_property": ["Our DFT code, HSE06 single point with band energies (24 atoms, 18 k-points, bands at 7 k-points): 42 s on 16 vCPUs (AMD EPYC).", "Our DFT code, r²SCAN+SOC single point with band energies (24 atoms, 36 k-points, with a search for the band edges over many further k-points): 24 s on 16 vCPUs (AMD EPYC).", "Together these used 18 vCPU-minutes.", "Of these, the runs added for a study of the band edges with spin–orbit coupling (methods run: r²SCAN+SOC) used 6.4 vCPU-minutes.", "A calculation may also rest on runs that weren't added for it."]}}